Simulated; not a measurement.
{"formula": "Zr3AlC2", "space_group": "P6_3/mmc", "property": "surface energy and work function", "of": {"face": "(1 0 -1 0)", "terminations": ["ZrAl, with ZrC at 0.96 Å beneath it as cut", "ZrC, with ZrC at 0.96 Å beneath it as cut"]}, "method": {"name": "r²SCAN on a slab", "program": "dft", "known_error": "In our r²SCAN tests, work functions were 0.2 eV too low on average and up to 0.7 (37 faces of 16 crystals), and five elements' mean surface energies within 21% of measurement; compounds' are untested."}, "notes": ["The surface stress is rough: in our test on one face of a metal, it went from 0.8 to 1.9 N/m with the mesh and the thickness.", "The cut breaks 27.1 Zr–Zr (3.23 to 3.34 Å), 15.0 Zr–C (2.26 to 2.39 Å) and 9.0 Zr–Al (3.07 Å) bonds per nm², for the two new faces together.", "The slab's two sides differ, so its energy and stress are their means, and any pair of numbers is in the order of the terminations.", "The slab is bare and stoichiometric. A learned potential (PET-OMat) chose its cut and starting positions, from which r²SCAN relaxed it, with its middle held. A reconstruction may have been missed, and no other thickness was tried."], "caution": "Some of these results are doubtful; see the notes after them.", "structure": {"cell": {"a": 3.335, "c": 19.937}, "sites": [["Zr", "2a", 0, 0, 0], ["Zr", "4f", "1/3", "2/3", 0.1304], ["Al", "2b", 0, 0, 0.25], ["C", "4f", "1/3", "2/3", 0.5709]], "relaxed_in": "r²SCAN", "starting_structure": "a calculated one from the Open Quantum Materials Database", "slab": {"atoms": 48, "thickness_A": 11.6, "surface_cell": {"a": 3.34, "b": 19.94, "gamma": 90.0}}}, "values": {"mean_surface_energy_J_per_m2": 2.65, "work_function_eV": [3.84, 3.92], "mean_tensile_surface_stress_averaged_over_directions_N_per_m": 0.5, "outer_atoms_move_out_from_slab_middle_A": [{"Zr": -0.14, "Al": {"least": -1.39, "greatest": -0.53}}, {"Zr": -0.19, "C": -0.3}]}, "ground_state": {"method": "r²SCAN", "program": "dft", "energy_above_hull_meV_per_atom": 18, "magnetic_order": "none"}, "notes_on_the_results": {"notes": ["Relaxing moves Al atoms by up to 1.4 Å, so the values are of a face that has rearranged, and may no longer end as it was cut.", "Another cut of this face gives 2.38 J/m²."]}, "run_times": {"this_property": ["The learned potential PET-OMat, first guess at the structure, which DFT may not use (12 atoms): 12 s on 4 vCPUs (AMD EPYC).", "The learned potential PET-OMat, screening and relaxations of candidate slabs, 4 runs: from 86 s (at most 112 atoms, 1 face) to 4.0 min (at most 112 atoms, 13 faces) on 16 vCPUs (AMD EPYC), summing to 9.4 min.", "r²SCAN relaxation in a fixed cell, 4 runs (cell with vacuum): from 10 s (12 atoms, 121 k-points, 4 steps) to 6.6 min (48 atoms, 22 k-points, 7 steps) on 16 vCPUs (AMD EPYC), summing to 16 min.", "r²SCAN single point (12 atoms, 289 k-points, cell with vacuum): 11 s on 4 vCPUs (AMD EPYC).", "r²SCAN single point, 6 runs: from 4 s (12 atoms, 1,156 k-points) to 2.4 min (48 atoms, 51 k-points, cell with vacuum) on 16 vCPUs, summing to 7.0 min.", "Together these used 8.5 vCPU-hours.", "These runs were for 4 cuts of its faces together."]}}